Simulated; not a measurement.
{"series": "A surface atom desorbs with its end groups (the earlier steps: 3 × Br₂ on one cation; what leaves with it: Br₃)", "what_changes": "the surface and its site", "about": "These values are gathered from the members' own records, and the series may have further members that aren't given here. A pair of members is compared in the methods that have both. The methods disagree on it if two put it in opposite orders, each by more than any stated margin, and it's otherwise too close to tell if one is within that margin. Signs are counted likewise. A percentage is null where the mean size is within the margin. Agreement between methods doesn't show that they're right.", "quantities": [{"quantity": "the largest rise on the whole way from the reactants to the products, any desorption included, in eV", "methods_and_checks": ["Plane-wave PAW DFT on slabs in VASP 6.6.1, with no zero-point terms. A learned potential proposed the structures, r²SCAN+rVV10 converged them, and any other method is a single point on those. This sort of step hasn't been checked against measurements. Where 17 saddles from the same search were set against experiments, mostly for small molecules on silicon and metals, r²SCAN+rVV10's energy from the gas was off by 0.38 eV on average (70% of their mean size), and too low in 16. These checks, and any counts of repeated searches, are from calculations in our DFT code, another code. The quickest 26 of 28 steps that were searched afresh in both codes had the same sort of outcome, though in one a search found only a part of the path. Their r²SCAN+rVV10 barriers and other energies differed by a mean 0.018 eV (under 2%), and by at most 0.05 eV but for two reaction energies (0.13 and 0.28 eV), whose searches probably found different products. The other 2 weren't compared. RPBE has no dispersion term, so can put a state that dispersion binds, as it does a large adsorbed molecule, far too high. The methods' agreement is therefore also counted without it."], "members": [{"member": "bare GaAs(110); Ga", "note": "No saddle was found.", "HSE06-D3(BJ)": 1.36, "rev-vdW-DF2": 1.01, "RPBE": 0.0}, {"member": "bare In₀.₅Ga₀.₅As(110); Ga", "note": "No saddle was found. Its own record lists a doubt.", "r²SCAN+rVV10": 1.12, "HSE06-D3(BJ)": 1.43, "rev-vdW-DF2": 0.98, "RPBE": 0.0}]}, {"quantity": "the reaction energy, in eV", "methods_and_checks": ["Plane-wave PAW DFT on slabs in VASP 6.6.1, with no zero-point terms. A learned potential proposed the structures, r²SCAN+rVV10 converged them, and any other method is a single point on those. This sort of step hasn't been checked against measurements. Where 17 saddles from the same search were set against experiments, mostly for small molecules on silicon and metals, r²SCAN+rVV10's energy from the gas was off by 0.38 eV on average (70% of their mean size), and too low in 16. These checks, and any counts of repeated searches, are from calculations in our DFT code, another code. The quickest 26 of 28 steps that were searched afresh in both codes had the same sort of outcome, though in one a search found only a part of the path. Their r²SCAN+rVV10 barriers and other energies differed by a mean 0.018 eV (under 2%), and by at most 0.05 eV but for two reaction energies (0.13 and 0.28 eV), whose searches probably found different products. The other 2 weren't compared. RPBE has no dispersion term, so can put a state that dispersion binds, as it does a large adsorbed molecule, far too high. The methods' agreement is therefore also counted without it."]}]}